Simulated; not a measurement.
{"formula": "LiTi3S6", "space_group": "P-3m1", "property": "Raman spectrum", "method": {"name": "harmonic modes at Γ, from force constants by displacements in r²SCAN+rVV10", "program": "The DFT code, with our own scripts for the modes and their symmetries", "known_error": "In our tests on 8 metals, half of 23 measured Raman lines were met within 2.1%, but three were 13 to 15% off."}, "notes": ["Only a few kinds of bond are examined in naming a mode's motion, so it may also stretch others.", "The lines' areas aren't calculated.", "The k-points can move a metal's low modes far: in our tests a denser mesh raised one by half in one metal, and made a large imaginary one real in another."], "caution": "Some of these results are doubtful; see the notes after them.", "structure": {"cell": {"a": 3.414, "c": 17.627}, "sites": [["Li", "1a", 0, 0, 0], ["Ti", "1b", 0, 0, 0.5], ["Ti", "2c", 0, 0, 0.1774], ["S", "2d", "1/3", "2/3", 0.092], ["S", "2d", "1/3", "2/3", 0.4203], ["S", "2d", "1/3", "2/3", 0.7446]], "relaxed_in": "r²SCAN+rVV10", "starting_structure": "a calculated one from the Materials Project"}, "values": {"lines_allowed_by_symmetry": 8, "strongest_line_cm-1": null, "strongest_line_percent_of_area": null, "strongest_line_efficiency_1e-9_per_cm_per_sr": null, "total_efficiency_1e-9_per_cm_per_sr": null, "lines": [{"frequency_cm-1": 52, "symmetry": "Eg", "kinetic_energy_and_motion": "S 53%, Ti 47%"}, {"frequency_cm-1": 90, "symmetry": "A1g", "kinetic_energy_and_motion": "S 55%, Ti 45%"}, {"frequency_cm-1": 238, "symmetry": "Eg", "kinetic_energy_and_motion": "S 83%, Ti 17%; stretches Ti–S"}, {"frequency_cm-1": 246, "symmetry": "Eg", "kinetic_energy_and_motion": "S 81%, Ti 19%; stretches Ti–S"}, {"frequency_cm-1": 248, "symmetry": "Eg", "kinetic_energy_and_motion": "S 83%, Ti 17%; stretches Ti–S"}, {"frequency_cm-1": 336, "symmetry": "A1g", "kinetic_energy_and_motion": "S 100%"}, {"frequency_cm-1": 346, "symmetry": "A1g", "kinetic_energy_and_motion": "S 100%"}, {"frequency_cm-1": 434, "symmetry": "A1g", "kinetic_energy_and_motion": "Ti 55%, S 45%; stretches Ti–S"}], "optical_modes_by_where_symmetry_allows_them": {"Raman": "4A1g + 4Eg", "infrared": "5A2u + 5Eu"}}, "ground_state": {"method": "r²SCAN+rVV10", "program": "dft", "energy_above_hull_meV_per_atom": 18, "magnetic_order": "none"}, "notes_on_the_results": {"notes": ["In r²SCAN+rVV10 the crystal has no gap, so any laser would be in resonance.", "A separate calculation of its harmonic spectrum, by frozen waves, found no imaginary mode at its own wavevectors.", "The remaining notes are on the crystal's structure and ground state.", "The crystal's relaxation moved far from the starting structure.", "The crystal lies 18 meV per atom above another structure of this formula, one built by analogy with a form of Ti₃RuS₆, in space group R-3."]}, "run_times": {"this_property": ["r²SCAN+rVV10 finite-difference Γ-point phonons with their ground state (10 atoms, 576 k-points): 15 min on 16 vCPUs (Intel Xeon)."]}}